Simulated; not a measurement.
{"formula": "MoF6", "space_group": "Pnma", "property": "orbital make-up of the electronic states", "method": {"name": "r²SCAN+rVV10, with Löwdin's projections of the states", "program": "our DFT code", "known_error": "In our tests on 61 crystals, our DFT code and VASP agreed within 0.05 eV on a centre and 1 point on a share nine times in ten, but another choice of orbitals often changes a share by 10 to 60% of itself, and typically moves a centre by 0.1 eV, or by 0.3 for an early metal's d and 0.7 for a metal's p."}, "notes": ["Our DFT code projects the states on free atoms' orbitals, made orthogonal by Löwdin's method, and our own script averages over energy, so counts and shares are approximate.", "A shell's centre is the mean energy of the middle 80% of its filled states, over all its element's atoms, and its marks are the means around their 10% and 90% points. Its count includes its share of the bonds, so a formally empty shell has one too.", "What a shell has below the lowest energy that is counted, as in the 2s bands of N, O and F, is left out, so its count can be short.", "Energies are from the valence-band top, and states are counted down to −12 eV. A shell may have gaps between its marks, so its centre is a mean and needn't be a level. Weight in a distant band can pull a mark far out, and the centre too.", "The shares of the highest filled and the lowest empty state are means over any states that are degenerate with them. Those within 0.3 eV can differ, since a flatter band nearby can outweigh that state.", "The rest of the states lies in shells that aren't named, such as most elements' outer s, or in no orbital, as between the atoms. Most metals' empty p shells aren't projected on, so their neighbours' counts and shares take in part of that weight.", "The remaining notes are on the crystal's structure and ground state.", "In a crystal of molecules, the gap in r²SCAN+rVV10 was typically 35 to 45% narrower than by G₀W₀ in our tests."], "values": {"filled_shells": {"Mo 4d": {"electrons_per_atom": 2.9, "centre_eV": -3.57, "lower_mark_eV": -4.3, "upper_mark_eV": -3.0}, "F 2p": {"electrons_per_atom": 5.4, "centre_eV": -1.38, "lower_mark_eV": -3.7, "upper_mark_eV": -0.2}}, "shares_within_0.3_eV_of_the_valence_band_top_percent": {"F 2p": 100}, "shares_within_0.3_eV_of_the_conduction_band_bottom_percent": {"Mo 4d": 62, "F 2p": 34, "the rest": 4}, "shares_of_the_highest_filled_state_percent": {"F 2p": 100}, "shares_of_the_lowest_empty_state_percent": {"Mo 4d": 61, "F 2p": 32, "the rest": 6}}, "structure": {"cell": {"a": 9.173, "b": 8.395, "c": 4.865}, "sites": [["Mo", "4c", 0.1269, 0.25, 0.085], ["F", "4c", 0.0094, 0.25, 0.7813], ["F", "4c", 0.2437, 0.25, 0.3907], ["F", "8d", 0.0126, 0.0962, 0.2421], ["F", "8d", 0.2411, 0.0959, 0.9299]], "relaxed_in": "r²SCAN+rVV10", "starting_structure": "a measured one from the Crystallography Open Database"}, "ground_state": {"method": "r²SCAN+rVV10", "program": "our DFT code", "energy_above_hull_meV_per_atom": 0, "magnetic_order": "none"}, "notes_on_the_results": {"notes": ["The remaining notes are on the crystal's structure and ground state.", "Its volume ends 6% smaller than in the measured structure from which it began. The calculation leaves out thermal and zero-point expansion."]}, "run_times": {"this_property": ["Our DFT code, r²SCAN+rVV10 single point with density of states (28 atoms, 45 k-points, 504-point k-mesh for the density of states): 43 s on 16 vCPUs (AMD EPYC)."]}}